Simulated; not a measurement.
{"formula": "Sc5Mg2Co2", "space_group": "Cmce", "property": "electric field gradients and quadrupole couplings", "method": {"name": "r²SCAN", "program": "dft", "known_error": "In our tests on 74 crystals, none a known magnet or with a U, 83 quadrupole couplings lay typically 10% from the measured ones, but small ones can be far off, and in four salts with nearly degenerate d orbitals Fe's Mössbauer splittings were mostly 1.6 to 3 times too large."}, "notes": ["The gradients are for atoms at rest. Vzz is the tensor's principal value of largest size. A coupling is the size of eQVzz/h, for the isotope's tabulated quadrupole moment Q (Stone, IAEA, INDC(NDS)-0833, 2021). A site's number counts its element's sites in the structure's order.", "The remaining notes are on the crystal's structure and ground state.", "r²SCAN puts the magnetic metals Cr, Fe and Co too low in energy beside many of their compounds, so one that has been made can seem unstable, most of all where that element is among its competing phases."], "caution": "Some of these results are doubtful; see the notes after them.", "values": {"sites": {"Sc1": {"Vzz_1e21_V_per_m2": 3.86, "asymmetry": 0.16, "Vzz_axis": "along a", "isotope": "45Sc", "quadrupole_coupling_size_MHz": 20.5, "highest_NQR_line_MHz": 4.38}, "Sc2": {"Vzz_1e21_V_per_m2": -1.49, "asymmetry": 0.79, "Vzz_axis": "at 36° to its shortest bond (to Co)", "isotope": "45Sc", "quadrupole_coupling_size_MHz": 7.92, "highest_NQR_line_MHz": 1.58}, "Mg": {"Vzz_1e21_V_per_m2": -0.89, "asymmetry": 0.12, "isotope": "25Mg", "quadrupole_coupling_size_MHz": 4.3, "highest_NQR_line_MHz": 1.28}, "Co": {"Vzz_1e21_V_per_m2": 3.82, "asymmetry": 0.11, "isotope": "59Co", "quadrupole_coupling_size_MHz": 38.8, "highest_NQR_line_MHz": 8.3}}}, "structure": {"cell": {"a": 16.601, "b": 6.755, "c": 6.718}, "sites": [["Sc", "4a", 0, 0, 0], ["Sc", "16g", 0.1096, 0.1949, 0.3094], ["Mg", "8d", 0.2348, 0, 0], ["Co", "8f", 0, 0.1143, 0.6114]], "relaxed_in": "r²SCAN", "starting_structure": "a calculated one from the Alexandria database"}, "ground_state": {"method": "r²SCAN", "program": "dft", "energy_above_hull_meV_per_atom": 129, "magnetic_order": "antiferromagnetic", "kind_of_order_is_decided_in_this_method": false}, "notes_on_the_results": {"notes": ["At Mg and Co, a coarser mesh of k-points may change the gradient by up to a quarter, or by 0.04 × 10²¹ V/m² where it is small.", "The gradients are those of the magnetic state, whose order, uneven filling of the orbitals or slight distortion can give a site a gradient or an asymmetry that the structure's symmetry forbids. Where it makes a site's atoms differ, the largest is given. Vzz runs from +3.47 to +3.82 at Co. An NQR line leaves out the hyperfine field of that order, which would split it.", "The remaining notes are on the crystal's structure and ground state.", "The magnetic order is undecided, since the lowest states are too close to rank with confidence. DFT often gives a metal weak moments that the real one lacks, so this one's may not be real."]}, "run_times": {"this_property": ["r²SCAN single point with electric field gradients, 2 runs (36 atoms, spin-polarised): 9.3 min (80 k-points) and 18 min (147 k-points) on 16 vCPUs (Intel Xeon)."]}}